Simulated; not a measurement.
{"formula": "MgZnGa5", "space_group": "P4/mmm", "property": "optical response and colour of a metal", "method": {"name": "r²SCAN", "program": "dft", "known_error": "In our tests on 21 metals, its reflectance near 633 nm missed the measured one by 4 percentage points in the median, but by 19 to 28 in copper, TiN and AuAl₂, and in an earlier test by 38 in VN."}, "notes": ["The spectrum is that of independent particles, without local fields or spin–orbit coupling. The free electrons' damping isn't calculated, but taken as 0.1 eV. The transitions between bands are smeared by 0.1 eV, and their lifetimes, which would smooth peaks and dips, are left out.", "A reflectance is a flat surface's at normal incidence, and the colour is that of its mirror reflection in daylight. They and ε are means over polarisations. The film is free-standing and has that mean ε, and the sunlight is AM1.5G. The sphere is far smaller than the wavelength, and a value for a range is a mean over photon energy.", "The lowest plasmon is taken as the first energy at which ε₁ rises through zero with an ε₂ under 2, or under 5 if that zero is sharp. The strongest peak of energy loss can lie far higher. Over 8 eV ε₁ often grazes zero, so the plasmon can be many eV wide, and another zero could have counted. Its energy hasn't been tested against measurement."], "caution": "The crystal's structure or ground state is in some doubt; see the notes after the results.", "values": {"unscreened_plasma_energy_of_free_electrons_eV": 9.24, "least_unscreened_plasma_energy_over_polarisations_eV": 9.11, "polarisation_of_plasmon_and_onset": "none, as they are those of the mean ε", "lowest_plasmon_eV": 13.49, "interband_onset_eV": null, "reflectance_percent": {"450 nm": 86, "550 nm": 83, "633 nm": 83, "650 nm": 83}, "permittivity_at_633_nm": {"ε1": -38, "ε2": 31}, "interband_ε2": {"0.5 eV": 102, "0.75 eV": 80, "1 eV": 63, "1.25 eV": 44, "1.5 eV": 35, "2 eV": 29, "3 eV": 8.6, "5 eV": 2.0}, "plasmonic_quality_−ε1/ε2_at_633_nm": 1.2, "colour_CIELAB": {"L*": 93, "a*": 0, "b*": -2, "C*": 2}, "sunlight_absorbed_by_an_opaque_piece_percent": 15, "daylight_through_a_10_nm_film_percent": 9, "width_of_hyperbolic_range_eV": 0.0, "absorption_of_a_small_sphere_in_water_um2_per_um3": {"400 to 700 nm": 4.5, "700 to 1350 nm": 1.6}, "mean_interband_ε2_from_800_to_2500_nm": 60}, "structure": {"cell": {"a": 4.066, "c": 7.613}, "sites": [["Mg", "1a", 0, 0, 0], ["Zn", "1b", 0, 0, 0.5], ["Ga", "1c", 0.5, 0.5, 0], ["Ga", "4i", 0, 0.5, 0.28]], "relaxed_in": "r²SCAN", "starting_structure": "a calculated one from the Alexandria database"}, "ground_state": {"method": "r²SCAN", "program": "dft", "energy_above_hull_meV_per_atom": 105, "magnetic_order": "none"}, "notes_on_the_results": {"notes": ["The free electrons' plasma energy is 9.24 eV (9.1 across c and 9.5 along c). With the transitions between bands, the lowest plasmon lies at 13.49 eV, where the mean ε₁ rises through zero and ε₂, with the free electrons' part, is 0.18.", "The mean ε₂ of the transitions between bands is already over 1 at 0.3 eV, the lowest energy that is looked at, so no onset is given. A clear window, in which it stays under 1 just above the plasmon, is looked for only where the plasmon lies under 5 eV.", "The absorption of a small sphere of it in water has no strong, clear peak between 0.5 and 5 eV, but rises to 49 μm² per μm³ by 5 eV. The sphere's plasmon needs ε₁ near −3.5 and a small ε₂.", "The remaining notes are on the crystal's structure and ground state.", "The crystal's relaxation moved far from the starting structure."]}, "run_times": {"this_property": ["r²SCAN single point with independent-particle optics (7 atoms, 486 k-points, 84 bands, k·p interpolation between the k-points): 55 s on 4 vCPUs (AMD EPYC)."]}}